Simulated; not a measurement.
{"formula": "CsCr(SeO4)2", "space_group": "P-3", "property": "band gap", "method": {"name": "HSE06, without phonons or spin–orbit coupling", "program": "dft", "known_error": "In our tests on 44 magnetic insulators of 3d metals, HSE06 missed the measured gap, mostly an edge of absorption, by 0.7 eV on average, and was usually too wide."}, "notes": ["Whether the gap is direct is judged in the zone of the magnetic cell, which is twice as large as the crystal's primitive cell and folds its bands.", "Excitations within a partly filled d shell can absorb light far below this gap.", "The remaining notes are on the crystal's structure and ground state.", "r²SCAN can choose the wrong magnetic order, or give one to a crystal that really has none."], "values": {"band_gap_eV": 4.83, "gap_type": "indirect, but nearly direct", "least_direct_gap_eV": 4.84}, "structure": {"cell": {"a": 4.991, "c": 9.086}, "sites": [["Cs", "1a", 0, 0, 0], ["Cr", "1b", 0, 0, 0.5], ["Se", "2d", "1/3", "2/3", 0.3137], ["O", "2d", "1/3", "2/3", 0.1356], ["O", "6g", 0.0369, 0.3349, 0.3709]], "relaxed_in": "r²SCAN", "starting_structure": "a calculated one, made by putting other elements into a structure from the Materials Project or the Crystallography Open Database and relaxing it with the learned potential PET-OMat"}, "ground_state": {"method": "r²SCAN", "program": "dft", "energy_above_hull_meV_per_atom": 0, "band_gap_eV": 2.85, "magnetic_order": "antiferromagnetic"}, "run_times": {"this_property": ["HSE06 single point with band energies (24 atoms, 20 k-points, bands at 7 k-points, spin-polarised): 3.8 min on 16 vCPUs (Intel Xeon)."]}}